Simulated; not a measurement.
{"title": "COF₂ breaking the Si–O back bond of (*O)₂SiF₂, on α-cristobalite SiO₂(101) with 4.9 F per nm² (after 1 HF)", "sort": "cleavage of a back bond", "process": "chemical etching, by neutral molecules or atoms in a vacuum, with no ions, light or solvent", "equation": "(*O)₂SiF₂ + COF₂(g) → (*O)SiF₃ + *OCOF", "notation": "A star marks an atom that is bound to the rest of the solid, a dot a dangling bond, and (g) one molecule or atom in the gas.", "surface": "α-cristobalite SiO₂(101) with 4.9 F per nm². The surface had already been through (*O)₃SiF + HF(g) → (*O)₂SiF₂ + *OH. Each earlier step gave the lowest such product that a search found, whatever its barrier.", "molecules": ["COF₂, carbonyl fluoride"], "series": [{"series": "A molecule breaks one of a surface atom's bonds (the proton's relay: none; the surface: α-cristobalite SiO₂(101) with 4.9 F per nm²; the site: 1; the bond: to *O (a back bond); the atom's end groups: F₂; the atom's bonds to the solid: 2; the earlier steps: 1 × HF)", "what_changes": "the etchant", "here": "COF₂"}, {"series": "A molecule breaks one of a surface atom's bonds (the etchant: COF₂; the proton's relay: none; the atom's end groups: F₂; the atom's bonds to the solid: 2; the earlier steps: 1 × HF; the kind of bond: one to the solid)", "what_changes": "the surface and its site", "here": "α-cristobalite SiO₂(101) with 4.9 F per nm²; site 1; (*O)₂SiF₂; bond to *O (a back bond)"}, {"series": "A molecule breaks one of a surface atom's bonds (the etchant: COF₂; the proton's relay: none; the surface: α-cristobalite SiO₂(101) with 4.9 F per nm²; the site: 1; the atom's end groups at first: F; the kind of bond: one to the solid; the earlier steps' gas: HF)", "what_changes": "the number of earlier steps on that atom", "here": "1, (*O)₂SiF₂, bond to *O (a back bond)"}], "method": {"slab": "The slab was cut from the bulk crystal, with two sheets of tetrahedra. Its lowest layers are held at the bulk's places, and their cut bonds are capped with H. Its top was annealed with the learned potential PET-MAD-S 1.6, and r²SCAN+rVV10 then chose among several forms. For this record DFT relaxed all but the 40 held atoms of the slab's 106 (Si₃₂H₉O₅₆F₉), in a periodic cell of 12.86 by 12.86 Å at 99° (1.63 nm²) that is 25 Å high. The cell's sides and the held atoms' places were set beforehand, with our DFT code, another plane-wave PAW code.", "dft": "Plane-wave PAW DFT in VASP 6.6.1, with a cutoff of 500 eV, the Γ point alone, Gaussian smearing of 0.01 eV and a dipole correction. Each gas is one molecule in a box, at the same cutoff. The PAW datasets are VASP's C_GW_new, F_GW_new, H_GW, O_GW_new and Si, whose projectors are applied in real space on slabs. Structures were converged on r²SCAN+rVV10's own forces, to 0.03 eV/Å unless a doubt says otherwise, by our optimiser, in which a learned potential only chooses the next point. Each energy is then a single point from a fresh start, with its total moment held at a whole number. Where a closed shell on a slab had orbitals that polarise easily, or a narrow gap, a start with opposed moments was tried too, and a triplet if that won, if the gap was narrow or, in r²SCAN+rVV10, if one atom had filled and empty levels close together. A molecule with a small gap was tried at other total moments. Other methods began from r²SCAN+rVV10's moments, and on a slab kept an open shell's total. The lowest state is given, and that search can miss a lower one. The values in HSE06-D3(BJ), rev-vdW-DF2 and RPBE are such single points on r²SCAN+rVV10's structures, and not those methods' own minima or saddles. RPBE has no dispersion term, so can put a state that dispersion binds, as it does a large adsorbed molecule, far too high. Short launches in RPBE start each run, seed its spins, and print the charges of r²SCAN+rVV10's orbitals, which they then hold still. Their energies and forces, of which VASP can warn, aren't used. HSE06's exact exchange is on VASP's coarser grid (PRECFOCK = Fast), which by an estimate puts about 1% of such cases off by 0.02 to 0.05 eV, or over 10% of a small value.", "search": "Paths were searched with the potential PET-MAD (PET-MAD-S 1.6, learned from r²SCAN without spin), with D3(BJ) added. From 2 choices of reacting atoms it relaxed 112 poses with the bonds half made, tried to climb from 16 of them to saddles, and drove the bonds from 10 other starts, and found 14 paths, repeats included. 3 of the lowest paths were then tried in DFT. The record gives one that runs downhill from the gas if there is one, and otherwise the lowest, preferring those without side reactions. Each saddle has a negative curvature in DFT, and was followed down on both sides. A lower path, or another reaction altogether, may exist. Any barrier between the gas and the path's start wasn't searched for in DFT. Beside those counts, a second search from 35 new starts, with another learned potential, offered DFT no further path. The lowest product was also sought by a second search, from new starts.", "clusters": "A value “on a cluster” is the slab's in HSE06-D3(BJ), plus the named method's less HSE06-D3(BJ)'s on CH4F4O3Si2, which is cut from each structure around the reacting atoms, with H on its 4 cut bonds. A gas is its own cluster. Those runs are PySCF's, all-electron and scalar-relativistic (X2C), with density fitting and no counterpoise correction. The functionals are in x2c-TZVPPall with added diffuse functions, and the VV10 and rVV10 terms are evaluated on densities that were converged without them. CCSD(T) is on restricted Hartree–Fock orbitals in x2c-TZVPPall, with a frozen core, and without the empty natural orbitals that MP2 and HSE06 hardly fill. MP2 adds those orbitals and the step to x2c-QZVPPall with diffuse functions, without extrapolating. Whatever the cluster leaves out, such as most of a molecule's binding by dispersion, stays the hybrid's. As a test of the cut, the change from r²SCAN+rVV10 to HSE06-D3(BJ) in the barrier differs by 0.05 eV between cluster and slab, or 3% of that value. In six steps of deposition, ωB97M-V's values on a cluster lay a mean 0.07 eV (6%) from its values on the whole slab in our DFT code, mostly binding more, and 0.19 eV (25%) for one adsorption.", "zero_point_terms": "They are harmonic, from the vibrations of 10 atoms at and around the reacting bonds, with all the others held. DFT's are from central differences of 0.03 Å, which soften the turning of an X–H, so that a free H₂'s or HF's reads up to about 200i cm⁻¹. "}, "known_errors": ["Where 17 saddles from the same search were set against experiments, mostly for small molecules on silicon and metals, r²SCAN+rVV10's energy from the gas was off by 0.38 eV on average (70% of their mean size), and too low in 16. Against seven measured activation energies of eliminations from silanes, halodisilanes and germanes in the gas, r²SCAN+rVV10 with zero-point terms was off by 0.18 eV on average (8%), and missed our mark on the changes between like reactions (0.28 eV off, or about 100% of their mean size). On those molecules ωB97M-V (7%) and CCSD(T) (5%) met our marks. The highest step of one atom's removal didn't predict the measured activation energies of eight whole etches of Si and SiO₂, and missed our mark. Three of those, all by halogens or their atoms, had a stage for which no path to a stable product was found, and the other five were off by 0.8 eV on average (about 80%). These checks, and any counts of repeated searches, are from calculations in our DFT code, another code. The quickest 26 of 28 steps that were searched afresh in both codes had the same sort of outcome, though in one a search found only a part of the path. Their r²SCAN+rVV10 barriers and other energies differed by a mean 0.018 eV (under 2%), and by at most 0.05 eV but for two reaction energies (0.13 and 0.28 eV), whose searches probably found different products. The other 2 weren't compared.", "In a random 44 steps with a whole barrier, a harder search from another seed moved that by a mean 0.04 eV (3%), and lowered no highest saddle by over 0.05 eV, but in two it found only a barrier 0.3 or 0.5 eV (5 or 48%) higher. Of eight with a partial or stray path, it lowered one by 1.05 eV (75% of those barriers' mean). Of 11 with no barrier, it gave a saddle in one. ", "Energies are electronic ones, extrapolated to no smearing, with no zero-point, thermal or entropy terms and no spin–orbit coupling. They hold for this slab and coverage, and the slab's size wasn't varied for this case.", "A surface that earlier steps prepared may not be in its lowest form. "], "reacting_bonds": {"mechanism_searched": "The reacting Si atom gains F, and the O atom from which it parts gains COF.", "site_and_mechanism": "directly", "bonds_to_form": ["Si81–F109", "O85–C107"], "bonds_to_break": ["F109–C107", "Si81–O85"]}, "outcome": "One saddle was found on the path.", "values": [{"quantity": "barrier", "definition": "The energy of the saddle less that of the path's start.", "eV": {"r²SCAN+rVV10": 1.79, "CCSD(T) on a cluster": 2.17, "HSE06-D3(BJ)": 2.1, "rev-vdW-DF2": 1.73, "RPBE": 2.24, "ωB97M-V on a cluster": 2.05}, "agreement": "The slab's 3 methods with dispersion span 0.37 eV, or 21% of r²SCAN+rVV10's value.", "zero_point_term_to_add_eV": {"r²SCAN+rVV10": -0.01}}, {"quantity": "saddle's energy from the gas", "definition": "The energy of the saddle less that of the reactants apart. It's negative where the saddle lies below the gas's level.", "eV": {"r²SCAN+rVV10": 1.49, "CCSD(T) on a cluster": 1.95, "HSE06-D3(BJ)": 1.89, "rev-vdW-DF2": 1.51, "RPBE": 2.45, "ωB97M-V on a cluster": 1.83}, "agreement": "The slab's 3 methods with dispersion agree on the sign, and span 0.40 eV, or 27% of r²SCAN+rVV10's value. RPBE, without dispersion, has the same sign as r²SCAN+rVV10.", "zero_point_term_to_add_eV": {"r²SCAN+rVV10": 0.01}}, {"quantity": "reverse barrier", "definition": "The energy of the saddle less that of the path's end.", "eV": {"r²SCAN+rVV10": 1.78, "CCSD(T) on a cluster": 2.05, "HSE06-D3(BJ)": 1.94, "rev-vdW-DF2": 1.63, "RPBE": 1.74, "ωB97M-V on a cluster": 1.9}, "agreement": "The slab's 3 methods with dispersion span 0.31 eV, or 17% of r²SCAN+rVV10's value.", "zero_point_term_to_add_eV": {"r²SCAN+rVV10": -0.04}}, {"quantity": "largest rise", "definition": "Each method's own largest rise from one state to a later one, between the reactants and the products, among the states that it calculated. In r²SCAN+rVV10 it's from the path's start to the saddle.", "eV": {"r²SCAN+rVV10": 1.79, "CCSD(T) on a cluster": 2.17, "HSE06-D3(BJ)": 2.1, "rev-vdW-DF2": 1.73, "RPBE": 2.45, "ωB97M-V on a cluster": 2.05}, "agreement": "The slab's 3 methods with dispersion span 0.37 eV, or 21% of r²SCAN+rVV10's value.", "zero_point_term_to_add_eV": {"r²SCAN+rVV10": -0.01}}, {"quantity": "adsorption energy", "definition": "The energy of the path's start less that of the reactants apart. It's negative where the gas binds, before it reacts. Only places near the reacting sites were searched.", "eV": {"r²SCAN+rVV10": -0.3, "CCSD(T) on a cluster": -0.22, "HSE06-D3(BJ)": -0.21, "rev-vdW-DF2": -0.22, "RPBE": 0.21, "ωB97M-V on a cluster": -0.22}, "agreement": "The slab's 3 methods with dispersion agree on the sign, and span 0.09 eV, or 30% of r²SCAN+rVV10's value. RPBE, without dispersion, has the opposite sign to r²SCAN+rVV10.", "zero_point_term_to_add_eV": {"r²SCAN+rVV10": 0.02}}, {"quantity": "reaction energy", "definition": "The energy of the path's end less that of the reactants apart. It's negative where the step releases energy. The product is the minimum in which this path ends, and may not be the lowest.", "eV": {"r²SCAN+rVV10": -0.3, "CCSD(T) on a cluster": -0.1, "HSE06-D3(BJ)": -0.05, "rev-vdW-DF2": -0.12, "RPBE": 0.71, "ωB97M-V on a cluster": -0.07}, "agreement": "The slab's 3 methods with dispersion agree on the sign, and span 0.25 eV, or 83% of r²SCAN+rVV10's value. RPBE, without dispersion, has the opposite sign to r²SCAN+rVV10.", "zero_point_term_to_add_eV": {"r²SCAN+rVV10": 0.05}}, {"quantity": "reaction energy to the lowest product found", "definition": "The same equation's energy, to the lowest product of a separate search over sites and conformers, which a learned potential proposed and DFT relaxed. No path to that product was calculated. This case's series take this value. Its route or site: directly. In it O78 is bonded to C107 and Si54; Si81 is bonded to F109, F101, F105 and O85; C107 is bonded to O108, O78 and F110; F109 is bonded to Si81.", "eV": {"r²SCAN+rVV10": -0.51, "HSE06-D3(BJ)": -0.28, "rev-vdW-DF2": -0.38, "RPBE": 0.31}, "agreement": "The slab's 3 methods with dispersion agree on the sign, and span 0.23 eV, or 45% of r²SCAN+rVV10's value. RPBE, without dispersion, has the opposite sign to r²SCAN+rVV10."}], "rate_constants": {"about": "log₁₀ of rates in s⁻¹ over one saddle at one site, by harmonic transition-state theory. Each takes its method's energies, and r²SCAN+rVV10's quantum vibrations of the atoms that the zero-point terms cover, with those under 50 cm⁻¹ raised to that. The spread is that of the methods with dispersion. It isn't the whole error, since tunnelling, other paths, anharmonic motion and the other atoms' entropy are left out. None is given where a barrier is too low for the theory, or from a molecule that the method binds by under 3kT. They haven't been checked against measurements, and aren't rates of growth or etching.", "tables": [{"of": "From the gas over the saddle. It's for a free site and an ideal gas at 1 Torr, and holds while adsorbed molecules mostly desorb again. None is given where they would mostly fill the site.", "rates": [{"celsius": 25, "log10_per_second": {"r²SCAN+rVV10": -25.5, "CCSD(T) on a cluster": -33.3, "HSE06-D3(BJ)": -32.4, "rev-vdW-DF2": -25.9, "RPBE": -41.8, "ωB97M-V on a cluster": -31.3}, "spread_in_decades": 7.8}, {"celsius": 250, "log10_per_second": {"r²SCAN+rVV10": -14.5, "CCSD(T) on a cluster": -19.0, "HSE06-D3(BJ)": -18.5, "rev-vdW-DF2": -14.7, "RPBE": -23.8, "ωB97M-V on a cluster": -17.8}, "spread_in_decades": 4.5}, {"celsius": 600, "log10_per_second": {"r²SCAN+rVV10": -8.5, "CCSD(T) on a cluster": -11.1, "HSE06-D3(BJ)": -10.8, "rev-vdW-DF2": -8.6, "RPBE": -14.0, "ωB97M-V on a cluster": -10.4}, "spread_in_decades": 2.6}]}, {"of": "From the path's start over the saddle. The molecule can desorb instead, so this doesn't rank gases by how readily they react.", "rates": [{"celsius": 25, "log10_per_second": {"r²SCAN+rVV10": -19.3, "CCSD(T) on a cluster": -25.7, "HSE06-D3(BJ)": -24.6, "rev-vdW-DF2": -18.3, "RPBE": null, "ωB97M-V on a cluster": -23.8}, "spread_in_decades": 7.4}, {"celsius": 250, "log10_per_second": {"r²SCAN+rVV10": -6.6, "CCSD(T) on a cluster": -10.3, "HSE06-D3(BJ)": -9.6, "rev-vdW-DF2": -6.0, "RPBE": null, "ωB97M-V on a cluster": -9.2}, "spread_in_decades": 4.3}, {"celsius": 600, "log10_per_second": {"r²SCAN+rVV10": 0.1, "CCSD(T) on a cluster": null, "HSE06-D3(BJ)": null, "rev-vdW-DF2": null, "RPBE": null, "ωB97M-V on a cluster": null}}]}, {"of": "Backwards from the path's end over the saddle.", "rates": [{"celsius": 25, "log10_per_second": {"r²SCAN+rVV10": -17.3, "CCSD(T) on a cluster": -21.8, "HSE06-D3(BJ)": -20.0, "rev-vdW-DF2": -14.7, "RPBE": -16.6, "ωB97M-V on a cluster": -19.3}, "spread_in_decades": 7.1}, {"celsius": 250, "log10_per_second": {"r²SCAN+rVV10": -4.7, "CCSD(T) on a cluster": -7.2, "HSE06-D3(BJ)": -6.2, "rev-vdW-DF2": -3.2, "RPBE": -4.2, "ωB97M-V on a cluster": -5.8}, "spread_in_decades": 4.0}, {"celsius": 600, "log10_per_second": {"r²SCAN+rVV10": 2.1, "CCSD(T) on a cluster": 0.6, "HSE06-D3(BJ)": 1.2, "rev-vdW-DF2": 3.0, "RPBE": 2.4, "ωB97M-V on a cluster": 1.4}, "spread_in_decades": 2.4}]}]}, "states": {"about": "All of these are r²SCAN+rVV10's, unless a key names another method. An atom's number is its place in the cell, and a bonded neighbour is any atom within about 1.3 times the sum of the covalent radii, which at a saddle can be a mere contact. Energies count from the surface before the step, with any arriving gas far away. An imaginary wavenumber is from DFT's curvature along a direction that the optimiser's model gave, so its size is roughly a lower limit. Stiff vibrations are the harmonic ones above 1300 cm⁻¹, of the atoms around the reacting bonds alone. A slab's gap and edges are those of the whole thin slab at its k-points, surface states and underside included, so they aren't the material's own. Where a molecule has no bound empty level, its LUMO is a state of its box. The dipole is the whole cell's, and is positive where its positive end is on top. Bader's charges are from VASP's smooth valence density, in basins that critic2 found, and in tests lay up to 0.23 e from those of our DFT code (about 6% of Si's, and 10% of H's). ", "in_order": [{"state": "the surface before the step", "is": "a minimum", "lengths_Å": {"Si81–O85": 1.6}, "bonded_neighbours_Å": {"Si81": "F101 1.57, F105 1.58, O78 1.59, O85 1.60", "O85": "Si81 1.60, Si61 1.61"}, "bader_charges_e": {"Si81": 3.28, "O85": -1.62}, "gap_eV": {"r²SCAN+rVV10": 6.99, "HSE06-D3(BJ)": 8.18}, "band_edges_from_the_vacuum_eV": {"r²SCAN+rVV10": {"highest_filled": -9.26, "lowest_empty": -2.27}, "HSE06-D3(BJ)": {"highest_filled": -10.2, "lowest_empty": -2.02}}, "dipole_e_Å": -0.99, "angles_deg": {"Si81–O85–Si61": 148}}, {"state": "the arriving gas", "is": "a molecule of COF₂", "lengths_Å": {"F109–C107": 1.32}, "stiff_vibrations_per_cm": [1967], "bonded_neighbours_Å": {"C107": "O108 1.17, F109 1.32, F110 1.32", "F109": "C107 1.32"}, "bader_charges_e": {"C107": 2.46, "F109": -0.65}, "homo_lumo_gap_eV": {"r²SCAN+rVV10": 7.49, "HSE06-D3(BJ)": 9.05}}, {"state": "the path's start", "is": "a minimum", "energy_eV": -0.3, "lengths_Å": {"Si81–F109": 4.0, "O85–C107": 3.18, "F109–C107": 1.31, "Si81–O85": 1.6}, "stiff_vibrations_per_cm": [1943], "bonded_neighbours_Å": {"Si81": "F105 1.57, F101 1.57, O78 1.60, O85 1.60", "O85": "Si81 1.60, Si61 1.61", "C107": "O108 1.18, F109 1.31, F110 1.32", "F109": "C107 1.31"}, "bader_charges_e": {"Si81": 3.28, "O85": -1.62, "C107": 2.46, "F109": -0.64, "sum over the atoms from the gas": 0.0}, "gap_eV": {"r²SCAN+rVV10": 6.97, "HSE06-D3(BJ)": 8.18}, "dipole_e_Å": -0.94}, {"state": "the saddle", "is": "a saddle", "energy_eV": 1.49, "lengths_Å": {"Si81–F109": 1.81, "O85–C107": 1.72, "F109–C107": 1.67, "Si81–O85": 1.79}, "angles_deg": {"C107–F109–Si81": 100, "O85–Si81–F109": 75, "F109–C107–O85": 81, "Si81–O85–C107": 100}, "imaginary_wavenumber_per_cm": 288, "stiff_vibrations_per_cm": [1978], "bonded_neighbours_Å": {"Si81": "F101 1.58, F105 1.60, F109 1.81, O78 1.65, O85 1.79", "O85": "Si61 1.67, Si81 1.79, C107 1.72", "C107": "O108 1.17, O85 1.72, F110 1.30, F109 1.67", "F109": "C107 1.67, Si81 1.81"}, "bader_charges_e": {"Si81": 3.29, "O85": -1.41, "C107": 2.24, "F109": -0.67, "sum over the atoms from the gas": -0.25}, "gap_eV": {"r²SCAN+rVV10": 6.9, "HSE06-D3(BJ)": 8.15}, "dipole_e_Å": -1.18}, {"state": "the path's end", "is": "a minimum", "energy_eV": -0.3, "lengths_Å": {"Si81–F109": 1.58, "O85–C107": 1.33, "F109–C107": 3.55, "Si81–O85": 3.28}, "stiff_vibrations_per_cm": [1868], "bonded_neighbours_Å": {"Si81": "F105 1.56, F101 1.56, F109 1.58, O78 1.60", "O85": "C107 1.33, Si61 1.66", "C107": "O108 1.19, O85 1.33, F110 1.33", "F109": "Si81 1.58"}, "bader_charges_e": {"Si81": 3.28, "O85": -1.38, "C107": 2.4, "F109": -0.83, "sum over the atoms from the gas": -0.28}, "gap_eV": {"r²SCAN+rVV10": 6.69, "HSE06-D3(BJ)": 7.96}, "dipole_e_Å": -1.03}]}, "structures": {"about": "Positions in Å of the reacting groups and the atoms that hold them, with the vacuum along +z. The minima and saddles are r²SCAN+rVV10's. The slab is periodic in its plane, so two bonded atoms may be printed a cell apart.", "the path's start": "Si61 7.45 13.98 11.82; O78 3.83 13.36 12.39; Si81 4.99 13.24 13.48; O85 6.46 13.25 12.86; F101 4.85 14.48 14.45; F105 4.81 11.95 14.35; C107 7.74 11.67 15.31; O108 8.68 11.68 14.60; F109 7.06 10.62 15.68; F110 7.19 12.74 15.86", "the saddle": "Si61 7.52 13.95 11.77; O78 4.31 13.33 12.15; Si81 5.03 12.84 13.55; O85 6.68 13.10 12.94; F101 4.84 14.11 14.48; F105 3.93 11.76 13.98; C107 7.58 12.65 14.33; O108 8.45 11.88 14.21; F109 6.10 11.99 14.74; F110 7.55 13.75 15.03", "the path's end": "Si61 7.68 13.92 11.71; O78 3.75 13.17 12.49; Si81 3.99 12.91 14.05; O85 7.01 12.83 12.77; F101 5.18 13.79 14.56; F105 2.76 13.25 14.94; C107 7.69 12.23 13.74; O108 8.86 12.24 13.95; F109 4.29 11.38 14.24; F110 6.85 11.55 14.50"}, "run_times": ["search for the lowest product with the learned potential PET-MAD and D3(BJ), 2 runs (106 to 110 atoms): 309 to 424 s each on 16 vCPUs (AMD EPYC, Intel Xeon).", "relaxations with the learned potential PET-MAD and D3(BJ) (106 atoms): 180 s on 8 vCPUs (Intel Xeon).", "search for the step's paths with the learned potential PET-MAD and D3(BJ) (110 atoms): 1,772 s on 16 vCPUs (Intel Xeon).", "starts for a second search with the learned potential PET-MAD and D3(BJ) (110 atoms): 572 s on 8 vCPUs (AMD EPYC).", "searches for saddles and their ends with a learned potential, and not DFT (110 atoms): 145 s on one shared H100.", "first guesses at the step's saddles with the learned potential PET-MAD and D3(BJ) (110 atoms): 708 s on 16 vCPUs (AMD EPYC).", "relaxations with a learned potential, and not DFT (110 atoms): 30 s on one shared H100.", "checks of the proposed structures with the learned potential PET-MAD and D3(BJ) (110 atoms): 14 s on 8 vCPUs (AMD EPYC).", "single points of a molecule or a capped cluster in HSE06-D3(BJ), ωB97M-V, r²SCAN+rVV10, in a triple-zeta basis, in PySCF, 5 runs (4 to 14 atoms): 21 to 141 s each on 8 vCPUs (AMD EPYC, Intel Xeon).", "CCSD(T) of a molecule or a capped cluster in a triple-zeta basis, with MP2 in a quadruple-zeta one, in PySCF, 2 runs (4 to 10 atoms): 21 to 97 s each on 8 vCPUs (AMD EPYC, Intel Xeon).", "CCSD(T) of a molecule or a capped cluster in a triple-zeta basis, with MP2 in a quadruple-zeta one, in PySCF, 3 runs (14 atoms): 796 to 1,016 s each on 16 vCPUs (AMD EPYC)."]}